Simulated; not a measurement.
{"formula": "K2UOSe3", "space_group": "Immm", "property": "band gap", "method": {"name": "HSE06, without phonons or spin–orbit coupling, but for the values that name the coupling", "program": "dft", "known_error": "In our three tests on gaps that end in an empty f level, HSE06 without spin–orbit coupling lay 0 to 1.1 eV above the measured optical gap."}, "notes": ["The change that spin–orbit coupling makes to the gap is from HSE06 made self-consistent with it.", "Coordinates of k are in the reciprocal axes of the conventional cell.", "The remaining notes are on the crystal's structure and ground state.", "The ground state's two gaps alone don't show whether spin–orbit coupling has inverted the bands."], "values": {"band_gap_eV": 1.21, "gap_type": "direct", "valence_top_at": "zone-boundary point k = (0.5, 0.5, 0)", "conduction_bottom_at": "zone-boundary point k = (0.5, 0.5, 0)", "least_direct_gap_eV": 1.21, "band_gap_with_spin_orbit_eV": 0.87, "least_direct_gap_with_spin_orbit_eV": 0.87}, "structure": {"cell": {"a": 4.149, "b": 5.46, "c": 17.142}, "sites": [["K", "4i", 0, 0, 0.3451], ["U", "2a", 0, 0, 0], ["O", "2b", 0, 0.5, 0.5], ["Se", "2d", 0.5, 0, 0.5], ["Se", "4i", 0, 0, 0.1532]], "relaxed_in": "r²SCAN+rVV10", "starting_structure": "a calculated one from the Alexandria database"}, "ground_state": {"method": "r²SCAN+rVV10", "program": "dft", "energy_above_hull_meV_per_atom": 89, "band_gap_eV": 0.56, "band_gap_with_spin_orbit_eV": 0.25, "magnetic_order": "none"}, "run_times": {"this_property": ["HSE06 single point with band energies, 2 runs (7 atoms, bands at 3 k-points): 65 s (100 k-points) and 1.9 min (64 k-points) on 16 vCPUs (Intel Xeon).", "HSE06+SOC single point (7 atoms, 64 k-points): 7.0 min on 16 vCPUs (Intel Xeon).", "HSE06+SOC single point with band energies (7 atoms, 64 k-points, bands at 5 k-points): 7.9 min on 16 vCPUs (Intel Xeon).", "Together these used 4.8 vCPU-hours."]}}